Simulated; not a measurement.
{"formula": "Li2NiCr3O8", "space_group": "R-3m", "property": "magnetic ground state among collinear orders", "method": {"name": "r²SCAN+U (U = 2.4 eV on Ni and 1 eV on Cr)", "program": "dft", "known_error": "On oxides and halides with a U in our tests, it told rightly whether a magnet has a net moment or is an antiferromagnet in 158 of 184, missed measured ordered moments by 0.3 μB on average, and gave an order to 10 of 11 that really have none. Its competing phases and elements may have used any of our builds. Put on one zero, their energies agreed within 0.13 meV per atom in nine of ten, but about one magnetic run in fifty ended in another state."}, "notes": ["The moments are spins alone, and a site's is that within a sphere whose radius is about 0.4 of its atom's shortest bond.", "A label such as O1 counts that element's sites, in the structure's order.", "The polarisation is averaged over about 0.1 eV."], "caution": "Some of these results are doubtful; see the notes after them.", "values": {"magnetic_order": "ferromagnetic", "kind_of_order_is_decided_in_this_method": true, "net_moment_μB_per_formula_unit": 8.0, "magnetisation_T": 0.68, "site_moments_μB": {"Ni": 1.49, "Cr": 1.88, "O1": 0.05, "O2": -0.07}, "spin_polarisation_at_fermi_level_percent": 100, "whole_band_gap_of_the_insulating_spin_eV": 3.27, "list_of_orders": [{"order": "parallel spins", "energy_meV_per_magnetic_atom": 0}, {"order": "spins opposed in 1/3 of the Cr–Cr pairs at 2.89 Å, 1/6 of the Cr–Ni pairs at 2.91 Å and 2/3 of the Cr–Cr pairs at 5.01 Å", "energy_meV_per_magnetic_atom": 20}, {"order": "spins opposed in none of the Cr–Cr pairs at 2.89 Å, half of the Cr–Ni pairs at 2.91 Å and none of the Cr–Cr pairs at 5.01 Å", "energy_meV_per_magnetic_atom": 34}, {"order": "Cr opposed to Ni (spins opposed in none of the Cr–Cr pairs at 2.89 Å, all of the Cr–Ni pairs at 2.91 Å and none of the Cr–Cr pairs at 5.01 Å)", "energy_meV_per_magnetic_atom": 87}]}, "structure": {"cell": {"a": 5.784, "c": 14.281}, "sites": [["Li", "6c", 0, 0, 0.3741], ["Ni", "3a", 0, 0, 0], ["Cr", "9d", 0.5, 0, 0.5], ["O", "6c", 0, 0, 0.2395], ["O", "18h", 0.1511, 0.8489, 0.0938]], "relaxed_in": "r²SCAN+U (U = 2.4 eV on Ni and 1 eV on Cr)", "starting_structure": "a calculated one from the Materials Project"}, "ground_state": {"method": "r²SCAN+U", "program": "dft", "energy_above_hull_meV_per_atom": 59}, "notes_on_the_results": {"notes": ["By their coarse meshes of k-points, the list's energies can be several meV off.", "This is the lowest state found from 15 collinear starts. The list's distances and energies, per Ni or Cr atom, are from rougher runs with fewer k-points, on the structure relaxed from parallel spins. With the two compared states relaxed and with the full k-points, the best other state lies 16.1 meV per Ni or Cr atom higher. The gap depends on the magnetic order: on the k-points of the final runs in r²SCAN+U, an order with opposed spins at +16.1 meV per Ni or Cr atom has a gap of about 0.4 eV, where the given order has none. The list leaves out further states, from +42 up.", "The electrons with a U may settle in several states, and this is the lowest that a search found in this cell.", "It is a half-metal, with its gap in the minority spin.", "The crystal comes out as a metal with its U, which suits insulators: a U favours moments, and an order of charges or orbitals that would open a gap can be missed."]}}